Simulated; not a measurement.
{"material": "PbSnO₃/BaZr₀.₅Hf₀.₅O₃ on BaZr₀.₅Hf₀.₅O₃(001)", "family": "junctions of perovskite oxides", "design": {"substrate": "BaZr0.5Hf0.5O3", "face": "001", "first": "PbSnO3", "second": "BaZr0.5Hf0.5O3"}, "junction": "PbSnO₃/BaZr₀.₅Hf₀.₅O₃ on BaZr₀.₅Hf₀.₅O₃(001)", "structure": "perovskite", "substrate": "BaZr₀.₅Hf₀.₅O₃", "face": "(001)", "method": {"program": "dft", "version": "0.2.0 for most permittivities and relaxations of superlattices", "settings": "PAW at 520 eV. Each layer is relaxed in r²SCAN as a strained bulk crystal. Its band edges are those of a dielectric-dependent hybrid, which is PBE0 with its share of exact exchange set once to the inverse of the layer's electronic permittivity in r²SCAN. r²SCAN adds the shifts from a finer k-mesh and from spin–orbit coupling. The potentials at the atoms of an r²SCAN superlattice line up the two layers, whose middles are held while the interfaces relax, and the barriers are the mean of its two interfaces'."}, "check_against_measurements": {"summary": "The barrier for holes was compared with five measured junctions (Schafranek et al., 2011; Treske et al., 2015; Baniecki et al., 2017; Kim et al., 2019; Hoffmann et al., 2026), which are too few for a verdict. Two of the five are photoemission values that their authors think 0.3 and 0.4 eV too small, and two more junctions were left out since laboratories disagree. Its mean error was 0.58 eV in a value, more than the measured values' mean size of 0.34 eV, and 0.43 eV in a change between two junctions, which beats predicting no change (0.73 eV) only through one of the five. Two barriers calculated as 1.1 eV were measured as 0.16 and 0.30 eV, and one calculated as −0.54 eV as 0.15 eV. HSE06, which hadn't been chosen beforehand, did better on the same five, with 0.37 eV in a value and 0.16 eV in a change. The barrier for electrons did worse than predicting no change, with a mean error of 1.2 eV on six junctions, whose values were derived from valence offsets and gaps, or from tunnelling fits that their authors call underestimates (Kim et al., 2017 and 2019; Cho et al., 2021). Alloys and the gaps are unchecked.", "properties": {"barrier for holes": {"bar": "missed, with too few cases, an error in a change of 0.43 eV, against a bar of 0.35 and 0.73 for predicting no change, and an error in a value of 0.58 eV, against a bar of 0.17", "least_change_taken_as_resolved": "0.75 eV"}}, "failed": {"barrier for electrons": "an error in a change of 0.83 eV, against a bar of 0.13 and 0.27 for predicting no change"}}, "warnings": "An alloy is one small ordered cell, the interfaces are undoped, and the atoms don't vibrate. Whether a layer could be grown, or would relax its strain, separate or take another structure, is untested. Each bulk layer keeps a centre of inversion, so a ferroelectric is calculated unpolarised. The superlattice's free planes can polarise. In five junctions with a titanate, barring their moves in the plane changed the r²SCAN line-up by up to 0.05 eV. Relaxed in the DFT code's r²SCAN, eleven alloys' lattice constants lay from 0.1% below to 0.8% above the interpolated ones, so an alloy's strains can be out by that much. Two B cations in equal amounts are in rock-salt order, whose gap may be far from a random alloy's. The layers share an AO plane at one interface and a BO₂ plane at the other, and the barriers are the mean of the two. Those planes leave no charge even where the cations' valences differ, so any electron gas is left out.", "definitions": "The barrier for electrons is the second layer's conduction edge less the first's, and that for holes is the first's valence edge less the second's. Of the four methods, the last is the result, and the only one that the check against measurements speaks of. The substrate only sets the lattice in the plane. Strain is positive under tension, against a lattice that in an alloy is interpolated linearly between calculated ones.", "barriers_from_the_first_layer_into_the_second_eV": {"r²SCAN": {"electrons": 1.604, "holes": 0.302}, "HSE06": {"electrons": 1.753, "holes": 0.493}, "dielectric-dependent hybrid": {"electrons": 1.901, "holes": 0.731}, "that hybrid with spin–orbit coupling": {"electrons": 1.876, "holes": 0.71}}, "calculated_alignment": "straddling (type I)", "layers": [{"material": "PbSnO₃", "is_an_ordered_model_of_an_alloy": false, "strains_along_the_cell_vectors_in_the_plane_percent": [2.92, 2.92], "principal_strains_in_the_plane_percent": [2.92, 2.92], "strain_along_the_growth_percent": -2.56, "mean_bonds_A": {"Sn–O": 2.092}, "mean_B_O_B_angles_degrees": {"in the plane": 161.2, "across the plane": 156.3}, "electronic_permittivity_r2scan": 5.64, "share_of_exact_exchange": 0.177, "orbitals_of_the_edges_r2scan": {"valence": {"O 2p": 0.756, "Pb 6s": 0.235}, "conduction": {"O 2s": 0.112, "O 2p": 0.312, "Sn 5s": 0.529, "Pb 6s": 0.044}}, "gap_eV": {"r²SCAN": 2.031, "HSE06": 2.665, "dielectric-dependent hybrid": 2.818, "that hybrid with spin–orbit coupling": 2.809}, "structure_before_relaxing_A": {"symbols": ["O", "O", "O", "O", "O", "O", "O", "O", "O", "O", "O", "O", "Sn", "Sn", "Sn", "Sn", "Pb", "Pb", "Pb", "Pb"], "cell": [[5.927, 0.0, 0.0], [0.0, 5.927, 0.0], [0.0, 0.0, 8.0047]], "positions": [[1.333575, 1.629925, -0.200129], [4.297075, 1.333575, 0.200129], [1.629925, 4.593425, -0.200129], [4.593425, 4.297075, 0.200129], [0.296333, 0.0, 2.001175], [2.667167, 2.9635, 2.001175], [1.333575, 1.629925, 4.202479], [4.297075, 1.333575, 3.802221], [1.629925, 4.593425, 4.202479], [4.593425, 4.297075, 3.802221], [-0.296333, 0.0, 6.003525], [3.259833, 2.9635, 6.003525], [0.0, 0.0, 0.0], [2.9635, 2.9635, 0.0], [0.0, 0.0, 4.00235], [2.9635, 2.9635, 4.00235], [2.9635, 0.0, 2.001175], [0.0, 2.9635, 2.001175], [2.9635, 0.0, 6.003525], [0.0, 2.9635, 6.003525]]}, "structure_after_relaxing_A": {"symbols": ["O", "O", "O", "O", "O", "O", "O", "O", "O", "O", "O", "O", "Sn", "Sn", "Sn", "Sn", "Pb", "Pb", "Pb", "Pb"], "cell": [[5.927, 0.0, 0.0], [0.0, 5.927, 0.0], [0.0, 0.0, 7.935227]], "positions": [[1.481445, 1.482154, 7.588876], [4.444945, 1.481346, 0.346351], [1.482055, 4.445654, 7.588876], [4.445555, 4.444846, 0.346351], [0.416841, -0.002956, 1.983807], [2.546659, 2.960544, 1.983807], [1.481445, 1.482154, 4.313965], [4.444945, 1.481346, 3.621262], [1.482055, 4.445654, 4.313965], [4.445555, 4.444846, 3.621262], [5.510159, 0.002956, 5.95142], [3.380341, 2.966456, 5.95142], [0.0, -0.0, 0.0], [2.9635, 2.9635, 0.0], [0.0, -0.0, 3.967614], [2.9635, 2.9635, 3.967614], [3.084917, 0.003256, 1.983807], [-0.121417, 2.966756, 1.983807], [2.842083, -0.003256, 5.95142], [0.121417, 2.960244, 5.95142]]}}, {"material": "BaZr₀.₅Hf₀.₅O₃", "is_an_ordered_model_of_an_alloy": true, "strains_along_the_cell_vectors_in_the_plane_percent": [0.0, 0.0], "principal_strains_in_the_plane_percent": [0.0, 0.0], "strain_along_the_growth_percent": 0.0, "mean_bonds_A": {"Zr–O": 2.103, "Hf–O": 2.088}, "mean_B_O_B_angles_degrees": {"in the plane": 179.9, "across the plane": 179.9}, "electronic_permittivity_r2scan": 4.41, "share_of_exact_exchange": 0.227, "orbitals_of_the_edges_r2scan": {"valence": {"O 2p": 1.0}, "conduction": {"Zr 4d": 0.577, "Hf 5d": 0.421}}, "gap_eV": {"r²SCAN": 3.937, "HSE06": 4.911, "dielectric-dependent hybrid": 5.45, "that hybrid with spin–orbit coupling": 5.394}, "structure_before_relaxing_A": {"symbols": ["O", "O", "O", "O", "O", "O", "O", "O", "O", "O", "O", "O", "Zr", "Hf", "Hf", "Zr", "Ba", "Ba", "Ba", "Ba"], "cell": [[5.927, 0.0, 0.0], [0.0, 5.927, 0.0], [0.0, 0.0, 8.382]], "positions": [[1.333575, 1.629925, -0.209551], [4.297075, 1.333575, 0.209551], [1.629925, 4.593425, -0.209551], [4.593425, 4.297075, 0.209551], [0.296348, 0.0, 2.0955], [2.667152, 2.9635, 2.0955], [1.333575, 1.629925, 4.400551], [4.297075, 1.333575, 3.981449], [1.629925, 4.593425, 4.400551], [4.593425, 4.297075, 3.981449], [-0.296348, 0.0, 6.2865], [3.259848, 2.9635, 6.2865], [0.0, 0.0, 0.0], [2.9635, 2.9635, 0.0], [0.0, 0.0, 4.191], [2.9635, 2.9635, 4.191], [2.9635, 0.0, 2.0955], [0.0, 2.9635, 2.0955], [2.9635, 0.0, 6.2865], [0.0, 2.9635, 6.2865]]}, "structure_after_relaxing_A": {"symbols": ["O", "O", "O", "O", "O", "O", "O", "O", "O", "O", "O", "O", "Zr", "Hf", "Hf", "Zr", "Ba", "Ba", "Ba", "Ba"], "cell": [[5.927, 0.0, 0.0], [0.0, 5.927, 0.0], [-8e-06, 0.0, 8.382031]], "positions": [[1.486975, 1.487411, 8.38106], [4.439574, 1.48698, 0.00097], [1.487418, 4.44002, 8.381061], [4.440017, 4.439589, 0.000971], [0.001393, -6.3e-05, 2.103236], [2.962104, 2.963437, 2.08778], [1.476071, 1.47652, 4.191985], [4.450479, 1.476089, 4.190045], [1.476513, 4.450911, 4.191986], [4.450922, 4.45048, 4.190046], [5.9256, 6.3e-05, 6.278795], [2.964889, 2.963563, 6.294251], [0.0, -0.0, -0.0], [2.9635, 2.9635, -0.0], [-4e-06, -0.0, 4.191015], [2.963496, 2.9635, 4.191015], [2.963395, 7.4e-05, 2.095522], [0.000101, 2.963574, 2.095493], [2.963597, -7.4e-05, 6.286508], [-0.000108, 2.963426, 6.286537]]}}], "superlattice": {"thicknesses_A": {"BaZr₀.₅Hf₀.₅O₃": 23.1, "PbSnO₃": 25.8}, "atoms_held": [1, 3, 6, 8, 11, 14, 17, 20, 23, 26, 29, 31, 34, 36, 39, 42, 45, 48, 51, 53, 56, 59, 63, 66, 70, 73, 76, 79, 82, 85, 89, 92, 95, 98, 102, 105, 108, 111, 115, 118], "structure_before_relaxing_A": {"symbols": ["O", "O", "O", "O", "O", "O", "O", "O", "O", "O", "O", "O", "O", "O", "O", "O", "O", "O", "O", "O", "O", "O", "O", "O", "O", "O", "O", "O", "O", "O", "O", "O", "O", "Zr", "Zr", "Zr", "Hf", "Hf", "Hf", "Hf", "Hf", "Zr", "Zr", "Zr", "Ba", "Ba", "Ba", "Ba", "Ba", "Ba", "Ba", "Ba", "Ba", "Ba", "Ba", "O", "O", "O", "O", "O", "O", "O", "O", "O", "O", "O", "O", "O", "O", "O", "O", "O", "O", "O", "O", "O", "O", "O", "O", "O", "O", "O", "O", "O", "O", "O", "O", "O", "O", "O", "O", "O", "O", "O", "Sn", "Sn", "Sn", "Sn", "Sn", "Sn", "Sn", "Sn", "Sn", "Sn", "Sn", "Sn", "Sn", "Pb", "Pb", "Pb", "Pb", "Pb", "Pb", "Pb", "Pb", "Pb", "Pb", "Pb", "Pb", "Pb"], "cell": [[5.927, 0.0, 0.0], [0.0, 5.927, 0.0], [-2.2e-05, 0.0, 48.840073]], "positions": [[1.486961, 1.487411, 48.839102], [1.486975, 1.487411, 8.38106], [1.486967, 1.487411, 16.763091], [4.439566, 1.48698, 8.383001], [4.439558, 1.48698, 16.765032], [1.487404, 4.44002, 48.839103], [1.487418, 4.44002, 8.381061], [1.48741, 4.44002, 16.763092], [4.440009, 4.439589, 8.383002], [4.440001, 4.439589, 16.765033], [0.001393, 5.926937, 2.103236], [0.001385, 5.926937, 10.485267], [0.001377, 5.926937, 18.867298], [2.962104, 2.963437, 2.08778], [2.962096, 2.963437, 10.469811], [2.962088, 2.963437, 18.851842], [1.476071, 1.47652, 4.191985], [1.476063, 1.47652, 12.574016], [1.476055, 1.47652, 20.956047], [4.450479, 1.476089, 4.190045], [4.450471, 1.476089, 12.572076], [4.450463, 1.476089, 20.954107], [1.476513, 4.450911, 4.191986], [1.476505, 4.450911, 12.574017], [1.476497, 4.450911, 20.956048], [4.450922, 4.45048, 4.190046], [4.450914, 4.45048, 12.572077], [4.450906, 4.45048, 20.954108], [5.9256, 6.3e-05, 6.278795], [5.925592, 6.3e-05, 14.660826], [2.964889, 2.963563, 6.294251], [2.964881, 2.963563, 14.676282], [2.964873, 2.963563, 23.058313], [-0.0, -0.0, 0.0], [5.926992, -0.0, 8.382031], [5.926984, -0.0, 16.764062], [2.963492, 2.9635, 8.382031], [2.963484, 2.9635, 16.764062], [5.926996, -0.0, 4.191015], [5.926988, -0.0, 12.573046], [5.92698, -0.0, 20.955077], [2.963496, 2.9635, 4.191015], [2.963488, 2.9635, 12.573046], [2.96348, 2.9635, 20.955077], [2.963395, 7.4e-05, 2.095522], [2.963387, 7.4e-05, 10.477553], [2.963379, 7.4e-05, 18.859584], [0.000101, 2.963574, 2.095493], [9.3e-05, 2.963574, 10.477524], [8.5e-05, 2.963574, 18.859555], [2.963597, 5.926926, 6.286508], [2.963589, 5.926926, 14.668539], [5.926892, 2.963426, 6.286537], [5.926884, 2.963426, 14.668568], [5.926876, 2.963426, 23.050599], [1.481423, 1.482154, 24.688041], [1.481423, 1.482154, 32.623268], [1.481423, 1.482154, 40.558495], [4.444923, 1.481346, 25.380743], [4.444923, 1.481346, 33.31597], [4.444923, 1.481346, 41.251197], [4.444945, 1.481346, 0.346351], [1.482033, 4.445654, 24.688041], [1.482033, 4.445654, 32.623268], [1.482033, 4.445654, 40.558495], [4.445533, 4.444846, 25.380743], [4.445533, 4.444846, 33.31597], [4.445533, 4.444846, 41.251197], [4.445555, 4.444846, 0.346351], [0.416819, 5.924044, 27.018199], [0.416819, 5.924044, 34.953426], [0.416819, 5.924044, 42.888653], [2.546637, 2.960544, 27.018199], [2.546637, 2.960544, 34.953426], [2.546637, 2.960544, 42.888653], [1.481423, 1.482154, 29.348357], [1.481423, 1.482154, 37.283584], [1.481423, 1.482154, 45.218811], [4.444923, 1.481346, 28.655654], [4.444923, 1.481346, 36.590881], [4.444923, 1.481346, 44.526108], [1.482033, 4.445654, 29.348357], [1.482033, 4.445654, 37.283584], [1.482033, 4.445654, 45.218811], [4.445533, 4.444846, 28.655654], [4.445533, 4.444846, 36.590881], [4.445533, 4.444846, 44.526108], [5.510137, 0.002956, 23.050585], [5.510137, 0.002956, 30.985812], [5.510137, 0.002956, 38.921039], [5.510137, 0.002956, 46.856266], [3.380319, 2.966456, 30.985812], [3.380319, 2.966456, 38.921039], [3.380319, 2.966456, 46.856266], [5.926978, -0.0, 25.034392], [5.926978, -0.0, 32.969619], [5.926978, -0.0, 40.904846], [2.963478, 2.9635, 25.034392], [2.963478, 2.9635, 32.969619], [2.963478, 2.9635, 40.904846], [2.9635, 2.9635, -0.0], [5.926978, -0.0, 29.002006], [5.926978, -0.0, 36.937233], [5.926978, -0.0, 44.87246], [2.963478, 2.9635, 29.002006], [2.963478, 2.9635, 36.937233], [2.963478, 2.9635, 44.87246], [3.084895, 0.003256, 27.018199], [3.084895, 0.003256, 34.953426], [3.084895, 0.003256, 42.888653], [5.805561, 2.966756, 27.018199], [5.805561, 2.966756, 34.953426], [5.805561, 2.966756, 42.888653], [2.842061, 5.923744, 23.050585], [2.842061, 5.923744, 30.985812], [2.842061, 5.923744, 38.921039], [2.842061, 5.923744, 46.856266], [0.121395, 2.960244, 30.985812], [0.121395, 2.960244, 38.921039], [0.121395, 2.960244, 46.856266]]}, "structure_after_relaxing_A": {"symbols": ["O", "O", "O", "O", "O", "O", "O", "O", "O", "O", "O", "O", "O", "O", "O", "O", "O", "O", "O", "O", "O", "O", "O", "O", "O", "O", "O", "O", "O", "O", "O", "O", "O", "Zr", "Zr", "Zr", "Hf", "Hf", "Hf", "Hf", "Hf", "Zr", "Zr", "Zr", "Ba", "Ba", "Ba", "Ba", "Ba", "Ba", "Ba", "Ba", "Ba", "Ba", "Ba", "O", "O", "O", "O", "O", "O", "O", "O", "O", "O", "O", "O", "O", "O", "O", "O", "O", "O", "O", "O", "O", "O", "O", "O", "O", "O", "O", "O", "O", "O", "O", "O", "O", "O", "O", "O", "O", "O", "O", "Sn", "Sn", "Sn", "Sn", "Sn", "Sn", "Sn", "Sn", "Sn", "Sn", "Sn", "Sn", "Sn", "Pb", "Pb", "Pb", "Pb", "Pb", "Pb", "Pb", "Pb", "Pb", "Pb", "Pb", "Pb", "Pb"], "cell": [[5.927, 0.0, 0.0], [0.0, 5.927, 0.0], [-2.2e-05, 0.0, 48.840073]], "positions": [[1.500759, 1.494935, 48.776989], [1.486975, 1.487411, 8.38106], [1.478597, 1.496788, 16.711101], [4.439566, 1.48698, 8.383001], [4.430323, 1.480386, 16.779255], [1.534658, 4.458645, 48.708661], [1.487418, 4.44002, 8.381061], [1.495927, 4.449481, 16.725255], [4.440009, 4.439589, 8.383002], [4.44805, 4.430864, 16.799932], [0.141699, 5.914112, 2.121162], [0.001385, 5.926937, 10.485267], [0.103877, 5.9501, 18.855971], [2.820669, 2.978683, 2.103071], [2.962096, 2.963437, 10.469811], [2.86317, 2.931367, 18.839087], [1.48285, 1.472962, 4.264424], [1.476063, 1.47652, 12.574016], [1.544237, 1.403303, 21.064298], [4.457014, 1.483159, 4.141551], [4.450471, 1.476089, 12.572076], [4.500866, 1.512518, 20.799082], [1.472863, 4.448812, 4.269112], [1.476505, 4.450911, 12.574017], [1.426612, 4.381769, 20.968092], [4.448006, 4.457531, 4.155039], [4.450914, 4.45048, 12.572077], [4.453056, 4.441812, 20.792308], [5.887985, 0.004163, 6.285467], [5.925592, 6.3e-05, 14.660826], [3.00174, 2.961804, 6.294779], [2.964881, 2.963563, 14.676282], [3.162654, 2.808599, 23.011917], [-0.042767, 0.055885, 0.0459], [5.926992, 0.0, 8.382031], [5.933957, 0.00372, 16.759269], [2.963492, 2.9635, 8.382031], [2.954595, 2.96471, 16.752539], [5.934561, 0.004298, 4.205651], [5.926988, 0.0, 12.573046], [5.900904, 0.00127, 20.932889], [2.954702, 2.965711, 4.199326], [2.963488, 2.9635, 12.573046], [2.97617, 3.002086, 20.910654], [2.952603, -0.004128, 2.11275], [2.963387, 7.4e-05, 10.477553], [2.955206, 0.020281, 18.858123], [0.002733, 2.985639, 2.125758], [9.3e-05, 2.963574, 10.477524], [-0.002243, 2.96887, 18.82993], [2.966572, 5.927808, 6.292499], [2.963589, 5.926926, 14.668539], [5.924016, 2.965256, 6.293818], [5.926884, 2.963426, 14.668568], [5.920425, 2.990574, 22.970898], [1.525458, 1.433841, 24.770958], [1.481423, 1.482154, 32.623268], [1.484253, 1.487668, 40.560211], [4.378986, 1.380492, 25.202809], [4.444923, 1.481346, 33.31597], [4.478918, 1.521702, 41.243631], [4.441566, 1.495002, 0.217316], [1.507839, 4.450893, 24.788981], [1.482033, 4.445654, 32.623268], [1.501134, 4.464336, 40.563992], [4.560017, 4.317151, 25.223676], [4.445533, 4.444846, 33.31597], [4.444108, 4.456446, 41.239712], [4.484071, 4.410206, 0.228157], [0.326676, 5.735009, 27.01169], [0.416819, 5.924044, 34.953426], [0.425902, 5.938751, 42.875938], [2.65075, 2.75888, 27.009539], [2.546637, 2.960544, 34.953426], [2.598642, 3.132774, 42.887656], [1.510993, 1.427621, 29.280334], [1.481423, 1.482154, 37.283584], [1.525629, 1.443754, 45.194555], [4.381555, 1.403649, 28.706231], [4.444923, 1.481346, 36.590881], [4.505422, 1.542793, 44.589741], [1.454119, 4.387853, 29.277248], [1.482033, 4.445654, 37.283584], [1.526158, 4.461396, 45.184095], [4.519584, 4.35531, 28.708436], [4.445533, 4.444846, 36.590881], [4.46267, 4.446331, 44.561974], [5.750781, -0.003968, 22.998216], [5.544844, -0.162937, 30.983611], [5.510137, 0.002956, 38.921039], [5.665215, -0.166673, 46.831423], [3.348655, 2.802736, 30.985948], [3.380319, 2.966456, 38.921039], [3.353457, 3.134487, 46.86078], [5.938881, 0.004477, 25.006711], [5.926978, 0.0, 32.969619], [5.918877, 0.006541, 40.901508], [2.953826, 3.025823, 25.016369], [2.963478, 2.9635, 32.969619], [2.965791, 2.937142, 40.89736], [2.982257, 2.951759, 0.047178], [5.907627, 0.042749, 28.999877], [5.926978, 0.0, 36.937233], [5.938943, 0.035447, 44.849019], [2.981741, 3.001661, 29.003425], [2.963478, 2.9635, 36.937233], [2.940882, 2.901445, 44.882933], [3.014834, 0.287413, 26.965935], [3.084895, 0.003256, 34.953426], [3.026877, -0.22236, 42.907758], [5.863154, 3.233468, 27.019229], [5.805561, 2.966756, 34.953426], [5.769127, 2.93937, 42.893157], [2.836466, 6.220181, 23.029567], [2.847959, 6.129795, 30.967239], [2.842061, 5.923744, 38.921039], [2.812261, 5.745717, 46.865417], [0.110873, 3.168259, 30.968835], [0.121395, 2.960244, 38.921039], [-0.04431, 3.191486, 46.889874]]}}, "run_times": ["r²SCAN relaxation of a strained layer in the DFT code, 4 runs (20 atoms): 56 to 143 s each on 16 vCPUs (Intel Xeon).", "r²SCAN bands and permittivity of a strained layer in the DFT code, 2 runs (20 atoms): 182 to 185 s each on 16 vCPUs (Intel Xeon).", "r²SCAN, HSE06, dielectric-dependent hybrid and spin–orbit levels of a strained layer in the DFT code, 2 runs (20 atoms): 236 to 330 s each on 16 vCPUs (Intel Xeon).", "r²SCAN relaxation of the superlattice (120 atoms): 883 s on 16 vCPUs (Intel Xeon)."]}